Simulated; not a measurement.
{"formula": "BaMgZnO3", "space_group": "Cmcm", "property": "relaxed structure and formation energy", "method": {"name": "r²SCAN", "program": "dft", "known_error": "On oxides and halides in our tests, it missed measured formation enthalpies by 0.07 eV per atom and volumes by 1% on average. Its competing phases and elements may have used any of our builds. Put on one zero, their energies agreed within 0.13 meV per atom in nine of ten, but about one magnetic run in fifty ended in another state."}, "notes": ["A learned potential took the relaxation's first steps, and DFT finished it. No distortion of lower symmetry was looked for, except any that an order of spins or orbitals brings, so the crystal may be unstable against one.", "The hull is built from a list of measured and predicted phases of these elements, in the same method. Most of those were relaxed by a learned potential and then loosely by DFT, which in a few left the potential's cell as it was.", "A label such as O1 counts that element's sites, in the structure's order.", "The formation energy is relative to bcc Ba, hcp Mg, hcp Zn and O₂ molecules.", "Our list of phases has no other structure of this formula, so none was compared.", "The gap in r²SCAN is typically 20 to 30% too narrow, by our tests."], "structure": {"cell": {"a": 5.556, "b": 10.366, "c": 5.567}, "sites": [["Ba", "4c", 0, 0.2387, 0.25], ["Mg", "4c", 0, 0.555, 0.25], ["Zn", "4c", 0, 0.9366, 0.25], ["O", "4c", 0, 0.7462, 0.25], ["O", "8e", 0.2512, 0, 0]], "relaxed_in": "r²SCAN", "before_relaxation": {"source": "a calculated one from the Alexandria database", "space_group": "Cmcm", "cell": {"a": 5.629, "b": 10.559, "c": 5.639}, "sites": [["Ba", "4c", 0, 0.237, 0.25], ["Mg", "4c", 0, 0.5551, 0.25], ["Zn", "4c", 0, 0.9355, 0.25], ["O", "4c", 0, 0.7454, 0.25], ["O", "8e", 0.2517, 0, 0]]}}, "values": {"formation_energy_eV_per_atom": -2.42, "energy_above_hull_meV_per_atom": 80, "cohesive_energy_eV_per_atom": 4.71, "band_gap_eV": 2.97, "gap_is_direct": false, "least_direct_gap_eV": 2.99, "density_g_per_cm3": 5.7, "volume_Å3_per_atom": 13.36, "magnetic_order": "none", "dimensions_of_bonding": 3, "is_polar": false, "nearest_neighbours_Å": {"Zn–O": 1.97, "Mg–O": 1.98, "Ba–O": 2.78}, "neighbours": {"Ba": "12 O (4 at 2.78 to 2.79 and 8 at 3.16 to 3.34 Å), 3 Zn (1 at 3.13 and 2 at 3.32 Å) and 3 Mg (1 at 3.28 and 2 at 3.37 Å) [distorted BaO₁₂ cuboctahedron]", "Mg": "5 O (1 at 1.98 and 4 at 2.04 Å) [MgO₅ square pyramid]", "Zn": "5 O (1 at 1.97 and 4 at 2.08 Å) [ZnO₅ square pyramid]", "O1": "1 Zn at 1.97 Å, 1 Mg at 1.98 Å and 4 Ba (2 at 2.78 and 2 at 2.79 Å)", "O2": "2 Mg at 2.04 Å, 2 Zn at 2.08 Å and 4 Ba (2 at 3.16 and 2 at 3.34 Å)"}, "shortest_distances_of_other_pairs_Å": {"Mg–Mg": 3.01, "Mg–Zn": 3.04, "Zn–Zn": 3.08, "Ba–Ba": 3.94}, "lowest_mixture_of_other_formulas": [{"formula": "BaZnO2", "space_group": "P3_121", "share_of_atoms": 0.667, "formation_energy_eV_per_atom": -2.263, "structure_is_from": "the Materials Project"}, {"formula": "MgO", "space_group": "Fm-3m", "share_of_atoms": 0.333, "formation_energy_eV_per_atom": -2.973, "structure_is_from": "the Materials Project"}], "energy_above_that_mixture_meV_per_atom": 80}, "notes_on_the_results": {"notes": ["Through its 12 O, Ba shares faces with 4 Ba, 5 Mg and 5 Zn, edges with 8 Ba, and corners with 4 Ba, 4 Mg and 4 Zn. Through its 5 O, Mg shares faces with 5 Ba, edges with 2 Mg and 2 Zn, and corners with 4 Ba and 5 Zn. Through its 5 O, Zn shares faces with 5 Ba, edges with 2 Mg and 2 Zn, and corners with 4 Ba and 5 Mg.", "No moments survive from a start with parallel spins.", "The band gap is indirect, from the zone-boundary point k = (0, 1, 0) to Γ. The least direct gap lies at Γ. Here k is in the reciprocal axes of the conventional cell."]}, "run_times": {"relaxation_and_ground_state": ["The learned potential PET-MAD, first guess at the structure, which DFT may not use (12 atoms): 11 s on 4 vCPUs (AMD EPYC).", "r²SCAN single point, 2 runs (12 atoms): 13 s (72 k-points, spin-polarised) and 19 s (300 k-points) on 4 vCPUs (AMD EPYC).", "r²SCAN relaxation (12 atoms, 72 k-points, 5 steps): 16 s on 4 vCPUs (AMD EPYC).", "r²SCAN single point with band energies, 2 runs (12 atoms, 72 k-points): 12 s (bands at 16 k-points) and 13 s (bands at 82 k-points) on 4 vCPUs (AMD EPYC).", "Together these used 5.6 vCPU-minutes."]}}